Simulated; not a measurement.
{"formula": "Y2S3", "space_group": "P2_1/m", "property": "dielectric response", "method": {"name": "r²SCAN perturbation theory, at 0 K", "program": "dft", "known_error": "In our tests against measurements, in r²SCAN, electronic permittivities of main-group and closed-shell compounds were typically 4% too high (65 crystals), and static ones under 20 were 4% off (85, mostly measured at room temperature)."}, "notes": ["The indices and the reflectance, at normal incidence, hold well below the gap and above the vibrations, and the polarisability is by Clausius and Mossotti's relation. A single permittivity is a mean over directions, and the single index and the reflectance follow from the mean electronic permittivity. The principal indices are listed lowest first, and the birefringence is their spread.", "Tensors have x along a and y in the plane of a and b, and a Born tensor is that of the atom at its site's listed position, with a row for each direction of the field. An element's sites are numbered in the structure's order.", "The listed frequencies are harmonic, at Γ and transverse, with each degenerate set given once. Stability away from Γ wasn't calculated.", "The remaining notes are on the crystal's structure and ground state.", "A real form can lie above another if it is made at high pressure or temperature. DFT can also misrank two forms, as r²SCAN puts rutile above anatase, and hcp Co above bcc.", "The gap in r²SCAN is typically 20 to 30% too narrow, by our tests."], "caution": "Some of these results are doubtful; see the notes after them.", "structure": {"cell": {"a": 10.201, "b": 4.033, "c": 17.646, "beta": 98.63}, "sites": [["Y", "2e", 0.013, 0.25, 0.101], ["Y", "2e", 0.3112, 0.25, 0.4798], ["Y", "2e", 0.3126, 0.25, 0.7796], ["Y", "2e", 0.3757, 0.25, 0.0699], ["Y", "2e", 0.6702, 0.25, 0.7185], ["Y", "2e", 0.9513, 0.25, 0.3852], ["S", "2e", 0.1323, 0.25, 0.9687], ["S", "2e", 0.1816, 0.25, 0.3184], ["S", "2e", 0.2306, 0.25, 0.6273], ["S", "2e", 0.4484, 0.25, 0.9248], ["S", "2e", 0.4928, 0.25, 0.2319], ["S", "2e", 0.5491, 0.25, 0.5757], ["S", "2e", 0.7897, 0.25, 0.8687], ["S", "2e", 0.8619, 0.25, 0.2177], ["S", "2e", 0.8844, 0.25, 0.5327]], "relaxed_in": "r²SCAN", "starting_structure": "a measured one from the Crystallography Open Database"}, "values": {"static_permittivity": 15.1, "electronic_permittivity": 5.95, "ionic_permittivity": 9.17, "refractive_index": 2.44, "principal_refractive_indices": [2.43, 2.445, 2.445], "birefringence": 0.015, "reflectance_below_the_gap": 0.175, "electronic_polarisability_Å3_per_formula_unit": 17.8, "static_permittivity_tensor": [[13.6, 0, 0], [0, 16.1, 0], [0, 0, 15.6]], "electronic_permittivity_tensor": [[5.96, 0, 0.03], [0, 5.98, 0], [0.03, 0, 5.92]], "born_charges_e": [{"site": "Y1", "mean": 3.93, "tensor": [[3.73, 0, -0.28], [0, 4.22, 0], [-0.14, 0, 3.82]]}, {"site": "Y2", "mean": 3.6, "tensor": [[3.98, 0, -0.04], [0, 3.62, 0], [-0.04, 0, 3.19]]}, {"site": "Y3", "mean": 3.98, "tensor": [[3.86, 0, 0.86], [0, 4.11, 0], [0.63, 0, 3.95]]}, {"site": "Y4", "mean": 3.67, "tensor": [[3.91, 0, -0.08], [0, 3.64, 0], [-0.04, 0, 3.46]]}, {"site": "Y5", "mean": 3.93, "tensor": [[3.11, 0, -0.21], [0, 4.29, 0], [-0.51, 0, 4.38]]}, {"site": "Y6", "mean": 3.67, "tensor": [[3.84, 0, 0.01], [0, 3.7, 0], [0.28, 0, 3.46]]}, {"site": "S1", "mean": -2.53, "tensor": [[-2.47, 0, -0.57], [0, -2.54, 0], [-0.46, 0, -2.58]]}, {"site": "S2", "mean": -2.54, "tensor": [[-2.68, 0, 0.57], [0, -2.61, 0], [0.55, 0, -2.32]]}, {"site": "S3", "mean": -2.46, "tensor": [[-2.12, 0, -0.16], [0, -2.27, 0], [-0.19, 0, -2.98]]}, {"site": "S4", "mean": -2.46, "tensor": [[-2.23, 0, 0.06], [0, -2.34, 0], [-0.06, 0, -2.79]]}, {"site": "S5", "mean": -2.66, "tensor": [[-2.72, 0, 0.2], [0, -3.23, 0], [0.28, 0, -2.04]]}, {"site": "S6", "mean": -2.42, "tensor": [[-2.49, 0, -0.56], [0, -2.14, 0], [-0.42, 0, -2.61]]}, {"site": "S7", "mean": -2.64, "tensor": [[-2.63, 0, -0.24], [0, -2.98, 0], [-0.29, 0, -2.29]]}, {"site": "S8", "mean": -2.58, "tensor": [[-2.6, 0, 0.51], [0, -2.5, 0], [0.54, 0, -2.63]]}, {"site": "S9", "mean": -2.49, "tensor": [[-2.48, 0, -0.06], [0, -2.98, 0], [-0.15, 0, -2.02]]}], "infrared_active_frequencies_cm-1": [51, 51, 66, 69, 73, 80, 82, 92, 93, 103, 126, 147, 153, 169, 171, 176, 186, 188, 198, 202, 210, 214, 216, 218, 220, 222, 227, 232, 233, 237, 237, 246, 254, 267, 271, 281, 298, 304, 324, 326, 332, 353], "permittivity_that_each_adds": [0.0, 0.14, 0.0, 0.05, 0.17, 0.12, 0.03, 0.02, 0.01, 0.11, 0.12, 0.38, 0.16, 0.01, 0.06, 0.34, 0.36, 1.51, 0.45, 0.16, 0.82, 0.04, 0.27, 1.62, 0.26, 0.26, 0.02, 0.29, 0.01, 0.15, 0.15, 0.31, 0.09, 0.17, 0.2, 0.08, 0.04, 0.05, 0.08, 0.01, 0.04, 0.01], "other_optical_frequencies_cm-1": [55, 55, 73, 84, 88, 90, 93, 95, 101, 105, 108, 112, 123, 141, 151, 162, 166, 179, 182, 190, 194, 198, 212, 214, 216, 220, 225, 230, 233, 240, 241, 243, 252, 255, 257, 261, 264, 282, 289, 298, 310, 321, 329, 330, 363], "highest_polar_longitudinal_frequency_cm-1": 365}, "measured": ["Measured: refractive index 2.61 (at 589 nm, only one index listed).", "Measured: refractive index 2.61 (at 589 nm)."], "ground_state": {"method": "r²SCAN", "program": "dft", "energy_above_hull_meV_per_atom": 9, "magnetic_order": "none"}, "notes_on_the_results": {"notes": ["The k-mesh may be coarse for the vibrations. It wasn't refined further, since a small error in their forces would change the static permittivity by under 4%.", "Of the 9.17 that the ions add to the mean permittivity, 1.62 comes from the vibration at 218 cm⁻¹ (kinetic energy 64% S and 36% Y), 1.51 from that at 188 cm⁻¹ (79% S and 21% Y) and 0.82 from that at 210 cm⁻¹ (81% S and 19% Y). The lowest vibration that adds 0.1 or more is at 51 cm⁻¹ (67% Y and 33% S), and adds 0.14. The polar vibrations' mean frequency, weighted by what each adds and taken over inverse squares, is 164 cm⁻¹.", "The lowest optical vibration's kinetic energy is 70% Y and 30% S, and the highest one's 86% S and 14% Y.", "The structure's symmetry forbids piezoelectricity.", "The remaining notes are on the crystal's structure and ground state.", "The crystal lies 9 meV per atom above another structure of this formula, one built by analogy with a form of Tm₂S₃, in space group Ia-3."]}, "run_times": {"this_property": ["r²SCAN DFPT Γ-point phonons, permittivity and Born charges with their ground state (30 atoms, 24 k-points, further k-points of its own for the field's response): 3.7 min on 16 vCPUs (Intel Xeon)."]}}